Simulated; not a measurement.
{"formula": "Y3Cu4Si4", "space_group": "Immm", "property": "plasma frequency and Fermi velocity", "method": {"name": "r²SCAN", "program": "The DFT code and BoltzTraP2 26.3.1", "known_error": "In our tests on 28 metals, its plasma frequencies missed the measured ones by 13% in the median and were mostly too high, most of all in the magnets Fe and FeSn, at 1.7 and 2.6 times the measured."}, "notes": ["BoltzTraP2 interpolated the bands from 485 irreducible k-points. The sums over the Fermi surface are at 300 K, without spin–orbit coupling. The plasma frequency is Drude's, unscreened. All electrons are taken to have one mean free path λ, which isn't calculated. Correlations that make electrons heavier are left out."], "structure": {"cell": {"a": 4.129, "b": 6.526, "c": 13.664}, "sites": [["Y", "2a", 0, 0, 0], ["Y", "4j", 0.5, 0, 0.3696], ["Cu", "8l", 0, 0.3107, 0.3315], ["Si", "4h", 0, 0.1842, 0.5], ["Si", "4i", 0, 0, 0.2162]], "relaxed_in": "r²SCAN", "starting_structure": "a calculated one from the Materials Project"}, "values": {"plasma_frequency_eV": 3.14, "rms_fermi_velocity_1e5_m_per_s": 5.72, "resistivity_times_mean_free_path_1e-16_ohm_m2": 30.4, "lowest_plasma_frequency_eV": 2.43, "highest_plasma_frequency_eV": 3.89, "resistivity_times_mean_free_path_along_best_axis_1e-16_ohm_m2": 21.8, "resistivity_times_mean_free_path_along_worst_axis_1e-16_ohm_m2": 49.8}, "ground_state": {"method": "r²SCAN", "program": "dft", "energy_above_hull_meV_per_atom": 13, "magnetic_order": "none"}, "notes_on_the_results": {"notes": ["The plasma frequency is 3.89 eV along a, 2.92 along b and 2.43 along c, with a root mean square of 3.14.", "The resistivity times λ is 21.8 × 10⁻¹⁶ Ω m² along a, 30.6 along b and 49.8 along c, with a harmonic mean of 30.4."]}, "run_times": {"this_property": ["r²SCAN single point with band energies, 5 runs (11 atoms, 240 k-points): from 5 s (bands at 77 k-points) to 16 s (bands at 485 k-points) on 16 vCPUs (AMD EPYC), summing to 58 s.", "BoltzTraP2, band interpolation and Boltzmann transport, 3 runs (11 atoms, 4 bands): from 5 s (188 irreducible k-points) to 7 s (485 irreducible k-points) on 4 vCPUs (AMD EPYC), summing to 18 s.", "Together these used 17 vCPU-minutes."]}}